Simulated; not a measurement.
{"formula": "Ag8SiS6", "space_group": "Pna2_1", "property": "the gap, split-off energies, and Rashba and valley splittings of an insulator", "method": {"name": "a study of the band edges with spin–orbit coupling, starting from the crystal as relaxed in r²SCAN", "program": "dft", "settings": {"functional": "r2SCAN"}, "run_in": "r²SCAN with spin–orbit coupling", "as_run": ["The DFT code calculated the crystal again in r²SCAN with spin–orbit coupling, self-consistently and with no atom moved."], "in_general": "The DFT code finds the band edges self-consistently with spin–orbit coupling, on the ground state's structure. A Rashba or other linear coefficient is half the slope at which the spins' branches part, from where time reversal joins them. In r²SCAN, split-off energies lie typically 5% under the measurements in Carrier and Wei (arXiv:cond-mat/0403409). One giant Rashba splitting matches Sakano's photoemission (arXiv:1205.3005). The gaps are too narrow. The DFT code gives the levels and spins. Our own scripts take their differences and slopes, and take the crystal field out of a split-off energy by Hopfield's model."}, "notes": ["The DFT code calculated the crystal again in r²SCAN with spin–orbit coupling, self-consistently and with no atom moved."], "values": {"band_gap_with_spin–orbit_coupling_in_r²SCAN_in_eV": 1.07, "split-off_energy_of_the_valence_edge_in_r²SCAN_in_eV": null, "spin_splitting_at_the_valence_edge_in_r²SCAN_in_meV": 0, "linear_coefficient_of_the_valence_edge's_spin_splitting_in_r²SCAN_in_eV_Å": 0.09, "share_of_Rashba's_pattern_in_the_valence_edge's_spins_in_r²SCAN_in_%": 19, "share_of_the_valence_edge's_spins_on_one_axis_in_r²SCAN_in_%": 89, "overall_share_of_the_valence_edge's_spins_on_one_axis_in_r²SCAN_in_%": 88, "split-off_energy_of_the_conduction_edge_in_r²SCAN_in_eV": null, "spin_splitting_at_the_conduction_edge_in_r²SCAN_in_meV": 0, "linear_coefficient_of_the_conduction_edge's_spin_splitting_in_r²SCAN_in_eV_Å": 0.01, "share_of_Rashba's_pattern_in_the_conduction_edge's_spins_in_r²SCAN_in_%": 0, "share_of_the_conduction_edge's_spins_on_one_axis_in_r²SCAN_in_%": null, "overall_share_of_the_conduction_edge's_spins_on_one_axis_in_r²SCAN_in_%": null, "valley_splitting_of_the_valence_edge_in_r²SCAN_in_meV": 0}, "structure": {"cell": {"a": 15.084, "b": 7.463, "c": 10.571}, "sites": [["Ag", "4a", 0.0125, 0.0155, 0], ["Ag", "4a", 0.0611, 0.2333, 0.2249], ["Ag", "4a", 0.0684, 0.5717, 0.9063], ["Ag", "4a", 0.0888, 0.607, 0.5813], ["Ag", "4a", 0.1325, 0.2682, 0.7569], ["Ag", "4a", 0.2243, 1.0028, 0.9708], ["Ag", "4a", 0.2308, 0.8765, 0.5767], ["Ag", "4a", 0.2404, 0.6299, 0.7915], ["Si", "4a", 0.1233, 0.732, 0.2378], ["S", "4a", 0.0075, 0.7275, 0.1214], ["S", "4a", 0.1137, 0.8259, 0.7559], ["S", "4a", 0.1214, 0.502, 0.3589], ["S", "4a", 0.1204, 0.269, -0.0058], ["S", "4a", 0.1275, 0.9642, 0.3579], ["S", "4a", 0.236, 0.728, 0.1166]], "relaxed_in": "r²SCAN", "starting_structure": "a measured one from the Crystallography Open Database"}, "notes_on_the_results": {"notes": ["Band gap with the coupling: 1.07 eV, direct, at Γ, against 1.08 eV without it.", "Without the coupling, neither edge is a threefold level that lies clear of the other bands, so no split-off energy is given.", "Spins at the valence edge: the band's two branches lie within 1 meV of each other. Near Γ they part by 2αk, with a linear coefficient α of 0.09 eV Å along [0 1 0], under 0.05 along [1 0 0], and next to nothing at right angles to both. The spins mix Rashba's pattern with Dresselhaus's. Their component along any one axis makes up at most 89% of their squared length, with each direction of k weighted by its splitting squared. Rashba's pattern makes up 19% of the spins' squared length, with the same weights.", "Spins at the conduction edge: the band's two branches lie within 1 meV of each other. Near Γ they have no splitting that is linear in k, or one with a coefficient under 0.05 eV Å. The fit gives about 0.008, which is too small for this tool to resolve."]}, "run_times": {"this_calculation": ["r²SCAN+SOC single point with band energies (60 atoms, 12 k-points, with a search for the band edges over many further k-points): 18 min on 16 vCPUs (AMD EPYC)."]}}